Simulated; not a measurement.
{"formula": "Sr3GdRhO6", "space_group": "R-3c", "property": "lattice thermal conductivity", "of": {"temperature_K": 600}, "method": {"name": "the phonons' Boltzmann equation with three-phonon, four-phonon and isotope scattering but none by spins, and wave-like tunnelling between branches, on forces from r²SCAN", "program": "The DFT code, phono3py 4.13 and FourPhonon 1.3, with our own scripts for the force constants", "known_error": "In our test of r²SCAN near 300 K on 7 crystals with such strongly damped phonons, it was typically a factor of 1.4 from the measured value, and mostly too low. None of those was a metal or a magnet, or held hydrogen."}, "notes": ["The crystal is taken as perfectly ordered, and any mixing of its elements on one kind of site, as in a solid solution, would usually lower the conductivity, and greatly if their masses differ widely.", "The conductivity is a mean over directions, for the perfect lattice as it is at 0 K, whether or not that survives to this temperature.", "The force constants were fitted to the forces in 64 randomly displaced supercells, with Born charges found by perturbation theory with PBEsol, on the crystal as relaxed in that.", "The forces are those of the ferromagnetic state that was calculated, at 0 K. Heat that the spins carry is left out, and so is their scattering of phonons. That scattering would lower the lattice's part, above all where the spins are disordered. In our test at 300 K, MnF₂, MnO and MnTe, and NiO and Fe₂O₃ with a U, came out at 0.7 to 1.4 times their measured conductivities, but Cr₂O₃ at 3.4 times.", "The strongest bonds set the cubic forces' share, which says little of a loosely held atom.", "The carriers' medians are weighted by the heat that each mode carries, and that of the free path needn't be the product of the other two. These medians follow whichever modes still carry the heat, so more scattering can raise them.", "Branches are counted from the lowest at each wavevector.", "The phonons' mesh has 375 wavevectors, and a listed mode's share of the heat is that of all its equivalent wavevectors together. The modes nearest Γ also stand for the longer waves that the mesh misses, so their shares, and those of the lowest frequencies, depend on the mesh.", "Tunnelling between branches is in the conductivity, and is left out of the shares of the heat and of the medians.", "The heat capacity and the diffusivity too are the vibrations' alone.", "Wavevectors q are in the reciprocal axes of the conventional cell.", "The remaining notes are on the crystal's structure and ground state.", "The gap in r²SCAN is typically 20 to 30% too narrow, by our tests.", "r²SCAN can choose the wrong magnetic order, or give one to a crystal that really has none."], "caution": "Some of these results are doubtful; see the notes after them.", "values": {"conductivity_W_per_m_K": 2.6, "conductivity_by_axis_W_per_m_K": {"a": 2.1, "b": 2.1, "c": 3.5}, "isotopically_pure_conductivity_W_per_m_K": 2.6, "conductivity_in_100_nm_grains_W_per_m_K": 2.2, "conductivity_by_axis_within_one_100_nm_grain_W_per_m_K": {"a": 1.8, "b": 1.8, "c": 3.0}, "frequency_below_which_heat_is_carried_in_100_nm_grains_cm-1": {"50%": 75, "90%": 205}, "percent_of_heat_by_the_lowest_three_branches_in_100_nm_grains": 63, "lattice_thermal_diffusivity_mm2_per_s": 0.94, "isochoric_heat_capacity_MJ_per_m3_K": 2.75, "heat_carriers": {"median_free_path_nm": 12, "median_speed_km_per_s": 2.9, "median_lifetime_ps": 3.6, "percent_of_heat_capacity_that_carries_half_the_heat": 0.87}, "frequency_below_which_heat_is_carried_cm-1": {"50%": 66, "90%": 181}, "percent_of_heat_by_frequency_cm-1": {"0 to 50": 36, "50 to 100": 41, "100 to 150": 10, "150 to 200": 5, "200 to 250": 3, "250 to 300": 1, "over 300": 4}, "percent_of_heat_by_branch": {"1": 20, "2": 24, "3": 26, "4": 5, "5": 4, "6": 1, "7 to 66": 20}, "modes_that_carry_the_most_heat": [{"branch": 3, "at": "q = (1/5, 0, 0)", "equivalent_wavevectors": 6, "frequency_cm-1": 41, "speed_km_per_s": 5.1, "lifetime_ps": 9.9, "percent_of_heat": 5.1}, {"branch": 3, "at": "q = (0, 0, 1/5)", "equivalent_wavevectors": 2, "frequency_cm-1": 37, "speed_km_per_s": 6.2, "lifetime_ps": 25, "percent_of_heat": 4.8}, {"branch": 2, "at": "q = (1/5, 0, 0)", "equivalent_wavevectors": 6, "frequency_cm-1": 25, "speed_km_per_s": 3.1, "lifetime_ps": 15, "percent_of_heat": 3.0}, {"branch": 1, "at": "q = (1/5, 0, 0)", "equivalent_wavevectors": 6, "frequency_cm-1": 22, "speed_km_per_s": 2.9, "lifetime_ps": 18, "percent_of_heat": 3.0}, {"branch": 3, "at": "q = (0, 1/5, 1/5)", "equivalent_wavevectors": 6, "frequency_cm-1": 53, "speed_km_per_s": 5.3, "lifetime_ps": 6.0, "percent_of_heat": 2.7}, {"branch": 3, "at": "q = (1/5, 0, 1/5)", "equivalent_wavevectors": 6, "frequency_cm-1": 56, "speed_km_per_s": 5.5, "lifetime_ps": 5.8, "percent_of_heat": 2.7}, {"branch": 2, "at": "q = (0, 1/5, 1/5)", "equivalent_wavevectors": 6, "frequency_cm-1": 32, "speed_km_per_s": 3.3, "lifetime_ps": 15, "percent_of_heat": 2.6}, {"branch": 2, "at": "q = (1/5, 0, 1/5)", "equivalent_wavevectors": 6, "frequency_cm-1": 32, "speed_km_per_s": 3.2, "lifetime_ps": 15, "percent_of_heat": 2.4}], "heat_capacity_weighted_anharmonic_linewidth_percent_of_frequency": 4.2, "cubic_forces_at_classical_thermal_displacements_percent_of_harmonic": 21, "four_phonon_percent_of_heat_carrying_phonons_scattering": 9, "tunnelling_percent_of_conductivity": 20}, "structure": {"cell": {"a": 9.793, "c": 11.413}, "sites": [["Sr", "18e", 0.3697, 0, 0.25], ["Gd", "6a", 0, 0, 0.25], ["Rh", "6b", 0, 0, 0], ["O", "36f", 0.0231, 0.1805, 0.3896]], "relaxed_in": "r²SCAN", "starting_structure": "a calculated one from the Materials Project"}, "ground_state": {"method": "r²SCAN", "program": "dft", "energy_above_hull_meV_per_atom": 0, "magnetic_order": "ferromagnetic", "kind_of_order_is_decided_in_this_method": false}, "notes_on_the_results": {"notes": ["The conductivity would be 8% higher without four-phonon scattering, and unchanged in the relaxation-time approximation.", "Our own correction for the longest sound waves, which phono3py's mesh samples poorly, gives 11% of the conductivity.", "The grains' walls are taken to scatter every phonon. The conductivity in grains includes 0.51 W/(m K) of tunnelling, which was calculated again with the walls' scattering added to the modes' widths. The values by axis within one grain include tunnelling.", "Tunnelling isn't calculated again for the mean values without four-phonon scattering and with one isotope of each element, but is held at 0.51 W/(m K).", "By the fitted force constants, the lowest optical mode at Γ is 91 cm⁻¹, moving the atoms mostly perpendicular to c, with 66% of its kinetic energy on Gd and 25% on Sr; and the lowest mode of the waves that double the cell, at q = (1/2, 0, 1/2), is 65 cm⁻¹, moving the atoms mostly perpendicular to c, with 40% of its kinetic energy on Sr, 36% on Gd, 13% on O and 11% on Rh. A mode can be low because its atoms are heavy, so these shares needn't show which atom is held most loosely.", "At 600 K its phonons are strongly damped. Heat then also shifts their frequencies, which is left out, and can change the value by a third or more.", "A separate calculation of its harmonic spectrum, by frozen waves, found no imaginary mode at its own wavevectors.", "The remaining notes are on the crystal's structure and ground state.", "The magnetic order is undecided, since the lowest states are too close to rank with confidence.", "The gap depends on the order: in r²SCAN and on the same k-points, another state, with opposed spins and no net moment, has a gap that is 0.05 eV wider."]}, "run_times": {"this_property": ["Drawing of randomly displaced supercells: 2 s on 4 vCPUs (AMD EPYC).", "r²SCAN single point, 68 runs (spin-polarised): from 13 s (66 atoms, 4 k-points) to 92 s (110 atoms, 2×2×2 k-mesh) on 16 vCPUs (AMD EPYC), summing to 43 min.", "PBEsol single point, 2 runs (22 atoms, spin-polarised): 14 s (32 k-points) and 24 s (128 k-points) on 4 vCPUs (AMD EPYC).", "PBEsol relaxation (22 atoms, 32 k-points, spin-polarised, 6 steps): 10 s on 16 vCPUs (AMD EPYC).", "PBEsol single point with band energies, 3 runs (22 atoms, 128 k-points, spin-polarised): from 19 s (bands at 44 k-points) to 20 s (bands at 38 k-points) on 16 vCPUs (AMD EPYC), summing to 58 s.", "PBEsol DFPT permittivity and Born charges with their ground state (22 atoms, 54 k-points, further k-points of its own for the field's response, spin-polarised): 43 s on 16 vCPUs (AMD EPYC).", "phono3py and FourPhonon, phonon Boltzmann transport with three-phonon scattering and randomly sampled four-phonon processes, after a fit of force constants to given forces (22 atoms, 375 three-phonon q-points): 4.7 min on 16 vCPUs (AMD EPYC).", "Together these used 13 vCPU-hours."]}}